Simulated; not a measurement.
{"formula": "SrCuAgGe2", "space_group": "I-4m2", "property": "relaxed structure and formation energy", "method": {"name": "r²SCAN", "program": "dft", "known_error": "On alloys and other crystals with few anions or none in our tests, it missed measured formation enthalpies by 0.05 eV per atom and volumes by 1.5% on average. Its competing phases and elements may have used any of our builds. Put on one zero, their energies agreed within 0.13 meV per atom in nine of ten, but about one magnetic run in fifty ended in another state."}, "notes": ["A learned potential took the relaxation's first steps, and DFT finished it. No distortion of lower symmetry was looked for, except any that an order of spins or orbitals brings, so the crystal may be unstable against one.", "The hull is built from a list of measured and predicted phases of these elements, in the same method. Most of those were relaxed by a learned potential and then loosely by DFT, which in a few left the potential's cell as it was.", "In our tests the cohesive energies of 22 transition metals missed by 0.4 eV per atom on average, and a compound carries its elements' errors in proportion.", "The states at the Fermi level are averaged over about 0.1 eV.", "The formation energy is relative to fcc Sr (ferromagnetic in r²SCAN, unlike the real metal; the moments lower that metal by about 8 meV per Sr atom), fcc Cu, fcc Ag and diamond Ge.", "Our list of phases has no other structure of this formula, so none was compared."], "structure": {"cell": {"a": 4.367, "c": 10.502}, "sites": [["Sr", "2a", 0, 0, 0], ["Cu", "2c", 0, 0.5, 0.25], ["Ag", "2d", 0, 0.5, 0.75], ["Ge", "4e", 0, 0, 0.3809]], "relaxed_in": "r²SCAN", "before_relaxation": {"source": "a calculated one from the Open Quantum Materials Database", "space_group": "I-4m2", "cell": {"a": 4.403, "c": 10.564}, "sites": [["Sr", "2a", 0, 0, 0], ["Cu", "2c", 0, 0.5, 0.25], ["Ag", "2d", 0, 0.5, 0.75], ["Ge", "4e", 0, 0, 0.3804]]}}, "values": {"formation_energy_eV_per_atom": -0.349, "energy_above_hull_meV_per_atom": 34, "cohesive_energy_eV_per_atom": 3.61, "band_gap_eV": 0.0, "states_at_fermi_level_per_eV_per_atom": 0.3, "unenhanced_sommerfeld_coefficient_mJ_per_K2_per_mol_of_atoms": 0.71, "density_g_per_cm3": 6.7, "volume_Å3_per_atom": 20.03, "magnetic_order": "none", "dimensions_of_bonding": 3, "is_polar": false, "nearest_neighbours_Å": {"Ge–Ge": 2.5, "Ag–Ge": 2.58, "Cu–Ge": 2.58, "Sr–Ge": 3.33}, "neighbours": {"Sr": "8 Ge at 3.33 Å, 4 Cu at 3.41 Å and 4 Ag at 3.41 Å", "Cu": "4 Ge at 2.58 Å, 4 Ag at 3.09 Å and 4 Sr at 3.41 Å", "Ag": "4 Ge at 2.58 Å, 4 Cu at 3.09 Å and 4 Sr at 3.41 Å", "Ge": "1 Ge at 2.50 Å, 2 Cu at 2.58 Å, 2 Ag at 2.58 Å and 4 Sr at 3.33 Å"}, "lowest_mixture_of_other_formulas": [{"formula": "SrAg2Ge2", "space_group": "I4/mmm", "share_of_atoms": 0.5, "formation_energy_eV_per_atom": -0.362, "structure_is_from": "the Materials Project"}, {"formula": "SrCu2Ge2", "space_group": "I4/mmm", "share_of_atoms": 0.5, "formation_energy_eV_per_atom": -0.403, "structure_is_from": "the Materials Project"}], "energy_above_that_mixture_meV_per_atom": 34}, "notes_on_the_results": {"notes": ["No lower state came from starting with parallel spins."]}, "run_times": {"relaxation_and_ground_state": ["The learned potential PET-MAD, first guess at the structure, which DFT may not use (5 atoms): 14 s on 4 vCPUs (AMD EPYC).", "r²SCAN single point, 5 runs (5 atoms): from 8 s (400 k-points, light settings) to 14 s (864 k-points) on 4 vCPUs (AMD EPYC), summing to 58 s.", "r²SCAN relaxation, 2 runs (5 atoms): 14 s (864 k-points, 4 steps) and 16 s (400 k-points, 5 steps) on 4 vCPUs (AMD EPYC).", "r²SCAN single point with band energies (5 atoms, 512 k-points, bands at 199 k-points): 24 s on 4 vCPUs (AMD EPYC).", "Together these used 8.4 vCPU-minutes."]}}